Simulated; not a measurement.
{"formula": "Ag3(AsF6)I2", "space_group": "C2/m", "property": "Bader charges", "method": {"name": "r²SCAN+rVV10, with Bader's analysis of the density", "program": "our DFT code", "known_error": "In our tests on over 100 crystals, our DFT code's and VASP's mean charges of an element differed by 0.01 e in the median, and by about 0.3 e at most, in perchlorates, where our DFT code's match a calculation with all the electrons."}, "notes": ["A Bader charge is not an oxidation state: in a salt it's usually smaller, and in an alloy it also counts how the atoms share the space.", "Our own script averages the atoms' charges, and gives any maximum of the density on a bond between two like atoms of a non-metal or metalloid to those atoms.", "The values leave out spin–orbit coupling.", "The remaining notes are on the crystal's structure and ground state.", "r²SCAN+rVV10 puts Cu's and Ag's filled d levels too high, so such a compound's gap is typically 1 to 2 eV too narrow, and can close."], "structure": {"cell": {"a": 13.788, "b": 7.182, "c": 4.653, "beta": 91.01}, "sites": [["Ag", "2a", 0, 0, 0], ["Ag", "4f", 0.25, 0.25, 0.5], ["As", "2d", 0, 0.5, 0.5], ["I", "4i", 0.1911, 0, 0.0973], ["F", "4i", 0.3991, 0, 0.7198], ["F", "8j", 0.0548, 0.3272, 0.7109]], "relaxed_in": "r²SCAN+rVV10", "starting_structure": "a calculated one from the Alexandria database"}, "values": {"mean_charges_e": {"Ag": 0.49, "As": 3.25, "I": -0.22, "F": -0.71}, "mean_basin_volumes_Å3": {"Ag": 22.5, "As": 5.1, "I": 36.5, "F": 14.1}}, "ground_state": {"method": "r²SCAN+rVV10", "program": "our DFT code", "energy_above_hull_meV_per_atom": 0, "magnetic_order": "none"}, "run_times": {"this_property": ["Our DFT code, r²SCAN+rVV10 single point with Bader charges (12 atoms, 192 k-points): 24 s on 16 vCPUs (Intel Xeon)."]}}